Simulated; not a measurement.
{"formula": "CsUS3", "space_group": "P6_3/mmc", "property": "relaxed structure and formation energy", "method": {"name": "r²SCAN+rVV10", "program": "dft", "known_error": "On compounds of Pa to Cm in our tests, with or without rVV10, it missed over 50 measured formation enthalpies by 0.07 to 0.08 eV per atom and 147 volumes by 2.2% on average. Its competing phases and elements may have used any of our builds. Put on one zero, their energies agreed within 0.13 meV per atom in nine of ten, but about one magnetic run in fifty ended in another state."}, "notes": ["A learned potential took the relaxation's first steps, and DFT finished it. No distortion of lower symmetry was looked for, except any that an order of spins or orbitals brings, so the crystal may be unstable against one.", "The values with spin–orbit coupling rest on a further run, with no atom moved and the spins started along c. All the others leave it out. With Pa to Cm we haven't tested the coupling's effect on the formation energy against measurement, and it can differ much between functionals and between programs.", "The hull is built from a list of measured and predicted phases of these elements, in the same method. Most of those were relaxed by a learned potential and then loosely by DFT, which in a few left the potential's cell as it was.", "In our tests the cohesive energies of Th to Cm missed by up to 1 eV per atom.", "The formation energy is relative to bcc Cs, α-U and orthorhombic S₈.", "Our list of phases has no other structure of this formula, so none was compared.", "A partly filled 5f shell has several states in r²SCAN, and a calculation can end in one that is up to 0.1 eV per atom above the lowest, with another gap and another ranking of the magnetic orders.", "The moments on uranium are the spins alone, without the orbital moment, which opposes the spin and is usually as large or larger. The real moments on uranium, and their order, may be quite different, or they may vanish.", "Uranium has no stable isotope, so this crystal is radioactive.", "Its gap is called direct or indirect in the zone of the magnetic cell, which is twice as large as the crystal's primitive cell and folds its bands. r²SCAN puts the filled 5f levels of uranium too high and the empty ones too low, so the real gap may be much wider than r²SCAN's.", "With spin–orbit coupling a gap in r²SCAN+rVV10 is usually too narrow, so it needn't be nearer the real one than the gap without.", "r²SCAN+rVV10 can choose the wrong magnetic order, or give one to a crystal that really has none."], "structure": {"cell": {"a": 7.365, "c": 6.784}, "sites": [["Cs", "2c", "1/3", "2/3", 0.25], ["U", "2a", 0, 0, 0], ["S", "6h", 0.8424, 0.6848, 0.25]], "relaxed_in": "r²SCAN+rVV10", "before_relaxation": {"source": "a calculated one from the Alexandria database", "space_group": "P6_3/mmc", "cell": {"a": 7.637, "c": 6.859}, "sites": [["Cs", "2c", "1/3", "2/3", 0.25], ["U", "2a", 0, 0, 0], ["S", "6h", 0.8492, 0.6984, 0.25]]}}, "values": {"formation_energy_eV_per_atom": -1.606, "energy_above_hull_meV_per_atom": 23, "cohesive_energy_eV_per_atom": 4.81, "band_gap_eV": 0.88, "gap_is_direct": false, "least_direct_gap_eV": 0.89, "density_g_per_cm3": 4.87, "volume_Å3_per_atom": 31.87, "magnetic_order": "antiferromagnetic", "kind_of_order_is_decided_in_this_method": true, "net_moment_μB_per_formula_unit": 0.0, "formation_energy_with_spin_orbit_eV_per_atom": -1.63, "band_gap_with_spin_orbit_eV": 0.76, "dimensions_of_bonding": 3, "is_polar": false, "nearest_neighbours_Å": {"U–S": 2.63, "Cs–S": 3.68}, "neighbours": {"Cs": "12 S (6 at 3.68 and 6 at 4.07 Å) [CsS₁₂ anticuboctahedron]", "U": "6 S at 2.63 Å [US₆ octahedron, angles 83 to 97°]", "S": "2 U at 2.63 Å (80° apart) and 4 Cs (2 at 3.68 and 2 at 4.07 Å)"}, "shortest_distances_of_other_pairs_Å": {"U–U": 3.39}, "lowest_mixture_of_other_formulas": [{"formula": "Cs4U3S10", "space_group": "I4/mmm", "share_of_atoms": 0.68, "formation_energy_eV_per_atom": -1.594, "structure_is_from": "Alexandria"}, {"formula": "CsU2S5", "space_group": "Immm", "share_of_atoms": 0.32, "formation_energy_eV_per_atom": -1.702, "structure_is_from": "Alexandria"}], "energy_above_that_mixture_meV_per_atom": 23}, "notes_on_the_results": {"notes": ["Through its 6 S, U shares faces with 2 U. That count leaves out Cs."]}, "run_times": {"relaxation_and_ground_state": ["The learned potential PET-OMat, first guess at the structure, which DFT may not use (10 atoms): 9 s on 4 vCPUs (Intel Xeon).", "r²SCAN+rVV10 single point, 6 runs (10 atoms): from 12 s (80 k-points, light settings) to 35 s (150 k-points, spin-polarised) on 4 vCPUs (Intel Xeon), summing to 2.1 min.", "r²SCAN+rVV10 single point, 7 runs (spin-polarised): from 16 s (20 atoms, 40 k-points, light settings) to 48 s (20 atoms, 108 k-points) on 16 vCPUs (Intel Xeon), summing to 2.9 min.", "r²SCAN+rVV10 relaxation (10 atoms, 80 k-points, spin-polarised, 6 steps): 68 s on 16 vCPUs (Intel Xeon).", "r²SCAN+rVV10 single point with band energies, 3 runs (20 atoms, spin-polarised): from 31 s (24 k-points, bands at 12 k-points) to 2.3 min (108 k-points, bands at 57 k-points) on 16 vCPUs (Intel Xeon), summing to 4.0 min.", "r²SCAN+rVV10+SOC single point with band energies, 2 runs (20 atoms, 24 k-points): 52 s (with a search for the band edges over many further k-points) and 99 s (bands at 12 k-points) on 16 vCPUs (Intel Xeon).", "Together these used 3.0 vCPU-hours."]}}